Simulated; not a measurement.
{"formula": "SrYGaS4", "space_group": "P2_1/m", "property": "refractive index and optical absorption", "method": {"name": "r²SCAN by independent particles, moved to HSE06's gap, without excitons, local fields, phonons or spin–orbit coupling", "program": "dft", "known_error": "In our tests on 54 crystals with direct gaps over 1.2 eV, it missed the refractive index measured below the gap by 3% on average, while Abbe numbers were about a quarter too high, and absorption near the edge was often only half the measured."}, "notes": ["The onsets share the error of HSE06's gap. In our tests on 150 semiconductors to which it gave 1 to 4 eV, HSE06 missed the measured gap by 0.3 eV on average, and was up to about 1 eV too narrow in ionic ones.", "Coordinates of k are in the reciprocal axes of the conventional cell.", "The remaining notes are on the crystal's structure and ground state.", "The gap in r²SCAN is typically 20 to 30% too narrow, by our tests."], "structure": {"cell": {"a": 6.512, "b": 6.663, "c": 8.017, "beta": 107.15}, "sites": [["Sr", "2e", 0.2478, 0.25, 0.0599], ["Y", "2e", 0.2223, 0.25, 0.5546], ["Ga", "2e", 0.7606, 0.25, 0.6803], ["S", "2e", 0.5489, 0.25, 0.4052], ["S", "2e", 0.5599, 0.25, 0.8629], ["S", "4f", 0.0019, 0.5051, 0.7292]], "relaxed_in": "r²SCAN", "starting_structure": "a calculated one from the Alexandria database"}, "values": {"refractive_index_at_long_wavelengths": 2.3, "electronic_permittivity": 5.28, "refractive_index_at_589_nm": 2.4, "refractive_index_at_589_nm_by_polarisation": {"along b": 2.36, "at 40° from c": 2.39, "at 23° from a": 2.44}, "birefringence_at_long_wavelengths": 0.078, "birefringence_at_589_nm": 0.08, "abbe_number": 17, "onset_of_direct_absorption_at_1_per_μm_eV": 3.76, "onset_above_band_gap_eV": 1.17, "onset_of_direct_absorption_at_10_per_μm_eV": 4.21, "direct_absorption_at_589_nm_per_μm": 0, "efficiency_of_an_ideal_solar_cell_0.5_μm_thick_by_direct_absorption_percent": 0.8}, "ground_state": {"method": "r²SCAN", "program": "dft", "energy_above_hull_meV_per_atom": 83, "magnetic_order": "none"}, "notes_on_the_results": {"notes": ["Every transition is moved up by 0.54 eV, which makes the least direct gap 2.79 eV, as in HSE06. The band gap in HSE06 is 2.59 eV, and without phonons nothing is absorbed between the two.", "The transition across r²SCAN's least direct gap, at the zone-boundary point k = (0.5, 0, 0), is forbidden or nearly so: its Kane energy 2|p|²/m is under 0.01 eV. The first transition at that point whose mean Kane energy is 1 eV or more lies 1.21 eV higher.", "Direct absorption that is under 1 per μm, but can still matter in a thick piece, begins at the least direct gap of 2.79 eV.", "Some polarisation reaches 1 per μm at 3.59 eV, and at 3.89 eV all of them do, a spread of 0.31 eV. The first polarisation lies along b and the last perpendicular to the bc plane, 90° apart.", "Up to 10 eV, the mean ε₂, smoothed by 0.1 eV, has a peak of 9.8 at 7.0 eV.", "Sunlight (AM1.5G) offers 5.2 mA/cm² above the band gap of 2.59 eV, of which a film 500 nm thick on a mirror, with no reflection at its front, absorbs 0.4 by direct transitions. With only the radiative loss of a perfect absorber with that gap, a film's efficiency would be 0.8%."]}, "run_times": {"this_property": ["HSE06 single point with band energies (14 atoms, 30 k-points, bands at 3 k-points): 21 s on 16 vCPUs (AMD EPYC).", "r²SCAN single point with independent-particle optics (14 atoms, 60 k-points, 140 bands, k·p interpolation between the k-points): 78 s on 4 vCPUs (AMD EPYC).", "r²SCAN single point with independent-particle optics (14 atoms, 60 k-points, 1 k-point for the optics, 45 empty bands): 28 s on 4 vCPUs (AMD EPYC).", "Together these used 13 vCPU-minutes."]}}